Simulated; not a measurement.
{"formula": "C9H4Cl6O4", "space_group": "P2_1", "property": "orbital make-up of the electronic states", "method": {"name": "r²SCAN+rVV10, with Löwdin's projections of the states", "program": "our DFT code", "known_error": "In our tests on 61 crystals, our DFT code and VASP agreed within 0.05 eV on a centre and 1 point on a share nine times in ten, but another choice of orbitals often changes a share by 10 to 60% of itself, and typically moves a centre by 0.1 eV, or by 0.3 for an early metal's d and 0.7 for a metal's p."}, "notes": ["Our DFT code projects the states on free atoms' orbitals, made orthogonal by Löwdin's method, and our own script averages over energy, so counts and shares are approximate.", "A shell's centre is the mean energy of the middle 80% of its filled states, over all its element's atoms, and its marks are the means around their 10% and 90% points. Its count includes its share of the bonds, so a formally empty shell has one too.", "Energies are from the valence-band top, and states are counted down to −12 eV. A shell may have gaps between its marks, so its centre is a mean and needn't be a level. Weight in a distant band can pull a mark far out, and the centre too.", "The shares of the highest filled and the lowest empty state are means over any states that are degenerate with them. Those within 0.3 eV can differ, since a flatter band nearby can outweigh that state.", "The rest of the states lies in shells that aren't named, such as most elements' outer s, or in no orbital, as between the atoms.", "The remaining notes are on the crystal's structure and ground state.", "In a crystal of molecules, the gap in r²SCAN+rVV10 was typically 35 to 45% narrower than by G₀W₀ in our tests."], "caution": "Some of these results are doubtful; see the notes after them.", "structure": {"cell": {"a": 7.356, "b": 7.81, "c": 11.836, "beta": 101.8}, "sites": [["C", "2a", 0.0825, 0, 0.287], ["C", "2a", 0.1672, 0.978, 0.1015], ["C", "2a", 0.1854, 0.1045, 0.2064], ["C", "2a", 0.1943, 0.8004, 0.1648], ["C", "2a", 0.2224, 0.8478, 0.2943], ["C", "2a", 0.3057, 0.0168, 0.0273], ["C", "2a", 0.341, 0.6901, 0.1289], ["C", "2a", 0.382, 0.0981, 0.2785], ["C", "2a", 0.4035, 0.9457, 0.3321], ["H", "2a", 0.0271, 0.9894, 0.05], ["H", "2a", 0.0636, 0.7307, 0.1403], ["H", "2a", 0.3351, 0.1136, 0.8839], ["H", "2a", 0.3759, 0.5664, -0.0049], ["O", "2a", 0.2351, 0.093, 0.9294], ["O", "2a", 0.2768, 0.6329, 0.0237], ["O", "2a", 0.4702, 0.9797, 0.0583], ["O", "2a", 0.4951, 0.659, 0.1862], ["Cl", "2a", 0.0825, 0.1002, 0.4206], ["Cl", "2a", 0.0963, 0.3091, 0.1679], ["Cl", "2a", 0.1488, 0.4454, 0.7765], ["Cl", "2a", 0.1861, 0.6767, 0.3819], ["Cl", "2a", 0.4138, 0.3693, 0.572], ["Cl", "2a", 0.4649, 0.7604, 0.715]], "relaxed_in": "r²SCAN+rVV10", "starting_structure": "a measured one from the Crystallography Open Database"}, "values": {"filled_shells": {"C 2p": {"electrons_per_atom": 2.3, "centre_eV": -5.77, "lower_mark_eV": -9.2, "upper_mark_eV": -1.8}, "H 1s": {"electrons_per_atom": 0.5, "centre_eV": -6.77, "lower_mark_eV": -10.5, "upper_mark_eV": -3.2}, "O 2p": {"electrons_per_atom": 4.6, "centre_eV": -4.57, "lower_mark_eV": -8.9, "upper_mark_eV": -1.6}, "Cl 3p": {"electrons_per_atom": 5.0, "centre_eV": -2.91, "lower_mark_eV": -6.5, "upper_mark_eV": -1.4}}, "shares_within_0.3_eV_of_the_valence_band_top_percent": {"Cl 3p": 49, "C 2p": 46, "O 2p": 1, "the rest": 3}, "shares_within_0.3_eV_of_the_conduction_band_bottom_percent": {"C 2p": 51, "O 2p": 21, "Cl 3p": 12, "H 1s": 1, "the rest": 14}, "shares_of_the_highest_filled_state_percent": {"Cl 3p": 52, "C 2p": 44, "O 2p": 1, "the rest": 3}, "shares_of_the_lowest_empty_state_percent": {"C 2p": 56, "O 2p": 27, "Cl 3p": 6, "H 1s": 1, "the rest": 10}}, "ground_state": {"method": "r²SCAN+rVV10", "program": "our DFT code", "energy_above_hull_meV_per_atom": 182, "magnetic_order": "none"}, "notes_on_the_results": {"notes": ["What a shell has below the lowest energy that is counted, as in the 2s bands of N, O and F, is left out, so its count can be short. That limit may run through a band here, so the marks and centres of H 1s may depend on it."]}, "run_times": {"this_property": ["Our DFT code, r²SCAN+rVV10 single point with density of states (46 atoms, 48 k-points, 280-point k-mesh for the density of states): 3.5 min on 16 vCPUs (AMD EPYC)."]}}